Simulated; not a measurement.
{"formula": "Nb2FePtSn2", "space_group": "I-42d", "property": "piezoelectric response", "method": {"name": "r²SCAN, from the Berry phases and stresses of strained cells, the Born charges and the vibrations at Γ, at 0 K", "program": "dft", "known_error": "In our tests of r²SCAN on three crystals like wurtzite, d₃₃ was 2 to 20% from the measured one, and a soft crystal's coefficients, or those whose electrons' and atoms' parts largely cancel, can be much further off."}, "notes": ["The coefficients are the independent ones of one domain, in Voigt's notation, with x along a and y in the plane of a and b. e is for a held strain, and d for a free crystal. Both change sign in the inverted crystal.", "The values leave out spin–orbit coupling.", "The remaining notes are on the crystal's structure and ground state.", "In an intermetallic compound, boride, carbide or silicide of a transition metal, the gap in r²SCAN can be too wide as well as too narrow."], "structure": {"cell": {"a": 6.118, "c": 12.12}, "sites": [["Nb", "8d", 0.2327, 0.25, 0.125], ["Fe", "4a", 0, 0, 0], ["Pt", "4b", 0, 0, 0.5], ["Sn", "8d", 0.7611, 0.25, 0.125]], "relaxed_in": "r²SCAN", "starting_structure": "a calculated one from the Open Quantum Materials Database"}, "values": {"largest_longitudinal_e_C_per_m2": 2.0, "largest_longitudinal_d_pC_per_N": 15.0, "largest_shear_d_pC_per_N": 34.6, "size_of_hydrostatic_d_pC_per_N": 0.0, "largest_longitudinal_g_mV_m_per_N": 39.4, "largest_thickness_coupling_k2_percent": 4.4, "largest_shear_thickness_coupling_k2_percent": 13.0, "largest_clamped_film_e31f_C_per_m2": 2.59, "largest_harvesting_figure_GPa": 18.3, "e_C_per_m2": {"e14": 1.55, "e36": 2.1}, "d_pC_per_N": {"d14": 21.7, "d36": 34.6}, "elastic_constants_GPa": {"C11": 278, "C12": 123, "C13": 115, "C33": 280, "C44": 71.5, "C66": 60.7}}, "ground_state": {"method": "r²SCAN", "program": "dft", "energy_above_hull_meV_per_atom": 0, "magnetic_order": "none"}, "notes_on_the_results": {"notes": ["The longitudinal e is largest in size along (x, y, z) = (0.58, 0.58, 0.58), at +2.00 C/m². Of that, +0.59 comes from the electrons with the atoms held, and +1.41 from the atoms' shifts.", "A plate's most nearly longitudinal thickness vibration has a coupling k² of up to 4.4%, with the plate's normal along (x, y, z) = (0.58, 0.58, 0.57). Along it, the static permittivity with the cell held is 37.8, and the stiffness against stretching is 262 GPa. A shear thickness vibration's k² is up to 13.0%, with the normal along (x, y, z) = (0.73, 0.00, 0.69). Its motion is along (x, y, z) = (0.00, 1.00, 0.00), with an e of 1.82 C/m² in size and a stiffness at zero field of 65.8 GPa. The static permittivity along that normal is 38.2.", "In a film that its substrate holds in the plane, the transverse coefficient e₃₁,f, which is the charge on its faces for a stretch in the plane, is up to 2.59 C/m² in size, with the film's normal along (x, y, z) = (0.43, 0.43, 0.80). With that normal, e₃₁,f is −2.59 C/m² for a stretch along (x, y, z) = (0.71, −0.71, 0.00), against −0.50 for one across that. Of the −2.59, −0.68 comes from the electrons with the atoms held, and −1.91 from the atoms' shifts. The harvesting figure e₃₁,f²/ε is up to 18.3 GPa, with the normal along (x, y, z) = (0.44, 0.44, 0.79), where e₃₁,f is 2.58 C/m² in size and the film's relative permittivity is 41.2.", "In size, the largest longitudinal d is 15.0 pC/N, along (x, y, z) = (0.58, 0.58, 0.58). The largest voltage coefficient g of a plate with electrodes on its faces, which is d over the free crystal's permittivity, both along its normal, is 39.4 mV m/N, along (x, y, z) = (0.59, 0.59, 0.56). The largest shear coefficient of any cut is 34.6 pC/N in size, with the field along c, and the shear in the plane normal to the field. The crystal isn't polar, so an equal pressure on all sides gives no polarisation."]}, "run_times": {"this_property": ["r²SCAN DFPT Γ-point phonons, permittivity and Born charges with their ground state (12 atoms, 5×5×5 k-mesh, 7×7×7 k-mesh for the density and further k-points of its own for the field's response): 67 s on 16 vCPUs (AMD EPYC).", "r²SCAN single point with Berry-phase polarisation (12 atoms, 8×8×8 k-mesh): 96 s on 4 vCPUs (Intel Xeon).", "r²SCAN single point with Berry-phase polarisation, 4 runs (12 atoms, 8×8×8 k-mesh): 34 to 69 s each on 16 vCPUs (Intel Xeon), summing to 2.9 min.", "Together these used 70 vCPU-minutes."]}}